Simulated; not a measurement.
{"formula": "BaTeSe2", "space_group": "Pm", "property": "Seebeck coefficient against doping and temperature", "of": {"carriers": "electrons"}, "method": {"name": "Boltzmann equation at a constant relaxation time, on HSE06's bands with spin–orbit coupling, as our own script fitted them to its levels and r²SCAN's", "program": "The DFT code and BoltzTraP2 26.3.1", "known_error": "In our tests on five undoped semimetals at 300 K, it had the wrong sign in two, and missed the measured coefficients by 8 to 79 μV/K, while it gave another, Fe₂VAl, a false gap of about 1 eV. In later tests with the DFT code on ScAs and WSi₂, whose bands overlap by over 1 eV, it had the right signs, and missed their small coefficients by up to 7 μV/K. Our only test on a doped crystal whose bands overlap by over 0.1 eV in r²SCAN was Cu₃SbSe₄, which is really a semiconductor, and there it missed measured coefficients by up to 370 μV/K."}, "notes": ["BoltzTraP2 interpolated the bands from 547 k-points that symmetry leaves distinct, and misses further points near the edges by about 25 meV.", "Each mass is that of one parabolic band with as many electrons and the same conductivity or Seebeck coefficient. Those are of the electrons alone, and count the undoped crystal's own among them.", "While one sign of carrier conducts, the coefficient depends on how the relaxation time changes with energy, and not on its length. The second set of values has scattering in proportion to the density of states, which in doped crystals missed measurements by more, nearly always falling short, and sometimes had the wrong sign. Among undoped semimetals it had the measured sign in CoSi, NbP, NbAs, TaAs and ScAs, but on r²SCAN's bands not in Fe₂VAl.", "Doping only moves the Fermi level in the static crystal's bands, which is crude at 10²¹ per cm³. Phonon drag and polarons are left out, and whether the crystal can be so doped or so heated isn't calculated."], "caution": "Some of these results are doubtful; see the notes after them.", "structure": {"cell": {"a": 4.281, "b": 5.394, "c": 5.427, "beta": 90.31}, "sites": [["Ba", "1a", 0, 0, 0], ["Te", "1b", 0.3476, 0.5, 0.5375], ["Se", "1a", 0.5024, 0, 0.5003], ["Se", "1b", 0.5079, 0.5, 0.0059]], "relaxed_in": "r²SCAN+rVV10", "starting_structure": "a calculated one from the Alexandria database"}, "values": {"seebeck_coefficient_microvolt_per_K": null}, "ground_state": {"method": "r²SCAN+rVV10", "program": "dft", "energy_above_hull_meV_per_atom": 19, "magnetic_order": "none"}, "notes_on_the_results": {"notes": ["The interpolation misses further points near the edges by about 25 meV, which is more than our check allows. So the figures are only a guide, and aren't counted as this crystal's values.", "The bands are r²SCAN's, corrected by a fit to HSE06's own levels at 86 k-points. Near the edges the fit misses a point that is left out of it by about 17 meV, on average.", "The bands have an overlap of 0.16 eV, against an overlap of 0.17 eV in r²SCAN with spin–orbit coupling. A narrow gap or an overlap can change much with the method, and these results with it.", "Within 0.3 eV of their bottom, the conduction bands have minima at a point near k = (0.04, 0.5, −0.36) (2 valleys, in one spin–orbit branch), at a point near k = (0.04, 0.5, 0.36) (2 valleys, in one spin–orbit branch, 0.01 eV higher), at a point near k = (0.02, 0.49, 0.43) (2 valleys, in one spin–orbit branch, 0.01 eV higher), at a point near k = (0.02, 0.49, −0.43) (2 valleys, in one spin–orbit branch, 0.01 eV higher) and further off at other points. Here k is in the reciprocal axes of the conventional cell. Near the conduction band's bottom the fit misses one of HSE06's own levels by 29 meV, so a valley there may be only the fit's, and the electrons' masses and coefficients may be well off. Valleys with a barrier of under 15 meV between them count as one. Where the coupling parts the spins, a valley that is named for a point may lie beside it.", "If the real crystal has a gap, even HSE06 may leave it too narrow or closed, since the structure was relaxed without one, which can move the bonds that set it.", "The undoped crystal's own electrons and holes change the coefficient by 10 μV/K or more up to 10¹⁹ per cm³ at 300 K, up to 10²⁰ at 600 K and up to 10²⁰ at 900 K, and the second set's often at heavier doping and lower temperature too. Those values hang on the overlap, and on giving electrons and holes the same relaxation time.", "The undoped values hang on the overlap, and the coefficient above all on the assumption that electrons and holes have the same relaxation time.", "The values without an axis are for grains of all orientations side by side. In so low a symmetry the axes are the conductivity's principal ones, which are found anew at each doping and temperature. It can conduct under 5% as well along the third as it does at best, so the coefficient there is of little use, and a few carriers of the other sign can set it.", "The highest power factor is sought among the dopings of 10¹⁷ to 10²¹ per cm³ that give the coefficient the carriers' own sign, and leave the Fermi level within 0.5 eV of the overlap. At 300 and 600 K its coefficient is under 100 μV/K in size, so the carriers' own conduction of heat would leave a poor thermoelectric."]}, "run_times": {"this_property": ["r²SCAN single point (4 atoms, 72 k-points): 10 s on 4 vCPUs (Intel Xeon).", "r²SCAN single point (4 atoms, 1,680 k-points): 15 s on 16 vCPUs (AMD EPYC).", "r²SCAN single point with band energies, 2 runs (4 atoms, 350 k-points): 14 s (bands at 491 k-points) and 38 s (bands at 1,653 k-points) on 16 vCPUs (Intel Xeon).", "r²SCAN single point with band energies, 2 runs (4 atoms, 350 k-points): 33 s (bands at 69 k-points) and 34 s (bands at 40 k-points) on 4 vCPUs (Intel Xeon).", "r²SCAN+SOC single point with band energies, 7 runs (4 atoms, 400 k-points): from 16 s (bands at 93 k-points) to 28 s (bands at 131 k-points) on 16 vCPUs, summing to 2.6 min.", "Gaussian-process model of a hybrid's correction to the bands, 4 runs: 2 s each on 4 vCPUs (AMD EPYC), summing to 8 s.", "HSE06+SOC single point with band energies, 3 runs (4 atoms, 54 k-points, light settings): from 54 s to 2.3 min (both of those: bands at 20 k-points) on 16 vCPUs, summing to 4.2 min.", "BoltzTraP2, band interpolation and Boltzmann transport (4 atoms, 6 bands, 547 irreducible k-points): 6 s on 4 vCPUs (AMD EPYC).", "BoltzTraP2, band interpolation and search for valleys (4 atoms, 6 bands, 547 irreducible k-points): 5 s on 4 vCPUs (AMD EPYC).", "Together these used 2.2 vCPU-hours."]}}